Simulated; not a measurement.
{"formula": "LiCuO", "space_group": "I4/mmm", "property": "point defect", "of": {"defect": "Mn on Li's site"}, "method": {"name": "r²SCAN supercell at one k-point, searched from several starting structures in PBEsol, corrected for its size, and set against HSE06's band edges", "program": "VASP 6.6.1, with our DFT code for the band edges and the permittivity, and pydefect 0.10.1 for the correction", "known_error": "Twenty-nine levels of Ti to Cu, nearly all in tetrahedral semiconductors, were 0.2 eV from measured ones on average, but both in gaps of over 3.5 eV were 0.8 too high; formation energies were 0.5 eV off for Schottky and Frenkel pairs, nearly all in halides, and a like calculation of neutral oxygen vacancies was 0.8 eV off."}, "notes": ["Charges from +4 to −2 were calculated, in a supercell of 96 atoms whose images lie 11.4 Å apart. There, at one mean-value k-point, away from Γ, VASP relaxed 43 defect structures with PBEsol, and then, with r²SCAN, the best at each charge that the defect held. A relaxation stops, often at its first step in the second functional, once it is predicted to gain under 4 meV more in the first or 8 meV in the second, and that gain is counted. One that runs out of steps may have up to 50 meV left. The size correction (after Kumagai and Oba) uses a static permittivity of 6.4 to 8.6 by axis.", "Where Mn has a partly filled d or f shell, its levels are less sure, since r²SCAN misplaces such a shell.", "O₂ is taken as no richer than at 1000 K and 1 bar, and all else is at 0 K.", "Only the nearest neighbours are listed, so longer bonds may be left out.", "The remaining notes are on the crystal's structure and ground state.", "r²SCAN puts Cu's and Ag's filled d levels too high, so such a compound's gap is typically 0.8 to 1.5 eV too narrow, and can close."], "caution": "Some of these results are doubtful; see the notes after them.", "values": {"host_band_gap_eV": 2.29, "stable_charges": [1, 0], "transition_levels": [{"charges": "+1/0", "above_valence_band_eV": 1.73, "below_conduction_band_eV": 0.56}], "formation_energy_with_fermi_level_at_valence_band_top_eV": {"+1": 2.0, "0": 3.73, "-1": 6.44}, "formation_energy_with_fermi_level_in_mid_gap_eV": 3.14, "growth_for_these_energies": {"favours_the_defect": "most", "chemical_potentials_from_elements_at_0_K_eV": {"Mn": -3.84, "Li": -2.04}, "in_equilibrium_with": ["elemental Cu", "solid Li₂MnO₃ from the Materials Project"]}, "unpaired_electrons": {"+1": 5, "0": 4}, "capture_of_a_carrier": {"charge_before": 0, "captures": "hole", "zero_phonon_line_eV": 1.73, "relaxation_energy_eV": 0.21, "mean_phonon_energy_meV": 52, "huang_rhys_factor": 4.0, "classical_barrier_to_nonradiative_capture_eV": 2.74, "emission_peak_if_radiative_eV": 1.52, "emission_width_at_300_K_eV": 0.28}}, "structure": {"cell": {"a": 8.394, "c": 3.824}, "sites": [["Li", "8i", 0.3518, 0, 0], ["Cu", "8h", 0.3412, 0.3412, 0], ["O", "8j", 0.1904, 0.5, 0]], "relaxed_in": "r²SCAN", "starting_structure": "a measured one from the Crystallography Open Database"}, "ground_state": {"method": "r²SCAN", "program": "our DFT code", "energy_above_hull_meV_per_atom": 0, "magnetic_order": "none"}, "notes_on_the_results": {"notes": ["Aligned by the mean electrostatic potential, HSE06's valence-band top lies 0.66 eV below r²SCAN's, and its conduction-band bottom 0.11 eV above r²SCAN's, whose gap is 1.52 eV with the supercell's settings. Unless it is said below, a deep level stays put while those edges move, so its depth changes by that edge's shift.", "No negative state was found to be stable in the gap (though the crossing (0/−1) lies only 0.42 eV inside the conduction band).", "At a charge of +1, with five unpaired electrons and 89% of the atoms' spin on one Mn, it has 4 O at 1.98 to 2.14 Å, where Li had 4 O at 1.94 to 2.03 Å, and lies 0.3 Å off the site. At a charge of 0, with four unpaired electrons and 95% of the atoms' spin on one Mn, it has 4 O at 1.97 to 2.23 Å, where Li had 4 O at 1.94 to 2.03 Å, and lies 0.3 Å off the site.", "At a charge of 0 the defect can capture a hole from the valence-band top, which frees 1.73 eV. The atoms then move, by 1.1 amu^½ Å in mass-weighted distance, and give 0.21 eV to phonons, so the emission peaks at 1.52 eV. Of that relaxation, 0.10 eV is the correction for the cell's size, mostly for the ions' polarisation beyond it. The motion and its forces are only those within the cell. By the forces that set off that motion, the phonons' mean energy is 52 meV, and so the Huang–Rhys factor is 4.0. That makes the band 0.25 eV wide at half its height in the cold, and 0.28 eV at 300 K. The two states' parabolas cross 2.7 eV up, which is the classical barrier to capture without light. Any error in HSE06's gap passes into these energies. Stiff modes rule the phonons' mean energy, so the Huang–Rhys factor is a lower bound. This isn't the light of a transition within Mn's own d or f shells, which wasn't calculated. In our tests in GaN, this method's emission peaks were 0.15 to 0.9 eV too low.", "With the Fermi level at the valence-band top, the formation energy is 11.73 eV at a charge of −2. By these runs that charge is never stable, and in a larger cell the defect may not keep it."]}, "run_times": {"this_property": ["Our DFT code, r²SCAN single point (12 atoms, 81 k-points): 9 s on 4 vCPUs (AMD EPYC).", "Our DFT code, HSE06 single point with band energies (12 atoms, 192 k-points, bands at 2 k-points): 51 s on 16 vCPUs (AMD EPYC).", "Our DFT code, r²SCAN single point with band energies (12 atoms, 192 k-points, bands at 4 k-points): 8 s on 4 vCPUs (AMD EPYC).", "Our DFT code, r²SCAN DFPT Γ-point phonons, permittivity and Born charges with their ground state (12 atoms, 160 k-points, further k-points of its own for the field's response): 24 s on 16 vCPUs (AMD EPYC).", "pydefect, finite-size charge corrections, 43 runs: 2 to 4 s each on 4 vCPUs, summing to 2.0 min.", "Its runs, timed or not, include those on the perfect crystal, and any on an element, but not those behind its hull of competing phases."]}}